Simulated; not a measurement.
{"formula": "Ba2HgS5", "space_group": "Pnma", "property": "the band gap in LAK, TASK, mTASK or HLE17, semilocal stand-ins for a hybrid", "method": {"name": "a meta-GGA made for gaps, starting from the crystal as relaxed in r²SCAN+rVV10", "program": "VASP 6.6.1", "settings": {"functional": "mTASK"}, "run_in": "mTASK", "in_general": "Each meta-GGA is self-consistent on the ground state's structure and magnetic order, without spin–orbit coupling. Against measured gaps, our mean signed errors for s–p semiconductors and for insulators over 4.5 eV were: TASK +0.1 and −0.5 eV, mTASK +0.4 and +0.5, LAK −0.2 and −2.4, HLE17 −0.3 and −1.7, and r²SCAN −0.6 and −2.5. All were low for oxides with empty d shells, and TASK averaged −0.7 in oxides and fluorides. VASP gives the levels, and our own scripts find the band edges. Any check in GPAW calls Libxc through a wrapper of our own for LAK and HLE17, and makes some of its PAW files afresh."}, "values": {"band_gap_in_mTASK_in_eV": 2.91, "excess_of_the_least_direct_gap_over_the_band_gap_in_mTASK_in_eV": 0}, "structure": {"cell": {"a": 12.203, "b": 8.611, "c": 8.334}, "sites": [["Ba", "8d", 0.1878, 0.0067, 0.1431], ["Hg", "4c", 0.4915, 0.25, 0.9845], ["S", "4c", 0.1771, 0.25, 0.4448], ["S", "4c", 0.3056, 0.25, 0.9097], ["S", "4c", 0.4725, 0.25, 0.4296], ["S", "8d", 0.068, 0.5499, 0.8024]], "relaxed_in": "r²SCAN+rVV10", "starting_structure": "a measured one from the Crystallography Open Database"}, "notes_on_the_results": {"notes": ["Band gap in mTASK, by VASP, on the structure that r²SCAN+rVV10 gave: 2.91 eV, direct, at a point near k = (0, 0, 0.42). Here k is in the reciprocal axes of the conventional cell.", "Band gap in r²SCAN+rVV10 itself, by our DFT code in the ground state: 1.90 eV, direct, at a point near k = (0, 0, 0.42)."]}, "run_times": {"this_calculation": ["VASP, mTASK ground state and band-edge search (32 atoms, 18 k-points): 46 min on 16 vCPUs (AMD EPYC)."]}}